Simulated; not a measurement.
{"material": "amorphous Ba₀.₅P₀.₅O₁.₅N₀.₁₇ on GaN", "family": "amorphous insulators on GaN and silicon carbide", "design": {"channel": "GaN", "host": "Ba", "guest": "P", "share": 0.5, "nitrogen": 0.1}, "what": "one periodic stack of amorphous Ba₀.₅P₀.₅O₁.₅N₀.₁₇ and GaN(0001), with two interfaces", "formula": "Ba20Ga120H18N128O67P20", "method": "Quenched from the melt with the learned potential PET-MAD, and partly relaxed in r²SCAN with the channel's inner planes held. The barriers use this stack's line-up, HSE06 edges for the channel, and dielectric-dependent PBE0 edges for the vibrating glass. The channel is two mirrored halves, whose backs are capped with hydrogen and face each other across a gap.", "check_against_measurements": {"summary": "Barriers for holes were compared with 18 photoemission values from three groups, mostly of simple oxides on GaN. A change of insulator within one group's values was 0.63 eV off, against 1.03 eV for predicting no change, but among the metal oxides alone it was hardly better than predicting no change. Barriers for electrons failed the same check (1.6 eV off, no better than no change), and oxynitrides, the interface's own dipole and the other properties are unchecked.", "properties": {"barrier for holes": {"bar": "missed, with an error in a change of 0.63 eV, where 0.5 was allowed and predicting no change gives 1.03", "least_change_taken_as_resolved": "0.65 eV"}}, "failed": {"barrier for electrons": "an error in a change of 1.63 eV, against a bar of 0.50 and 1.60 for predicting no change"}}, "known_limit": "Against 12 measured cases on GaN and SiC, ten of this method's conduction edges were within about 0.8 eV, as often high as low. MgO's was about 3 eV too low, and that of an oxide of Al and Ti 1.5 eV too high. So a change in the barrier for electrons between insulators was no better than predicting none.", "caveats": ["By our own rule, a cell is partly crystallised if its cations' strongest Bragg peak is over half a perfect crystal's. Glassy ones have 0.15 to 0.4 of it, and some lie between.", "The hybrid's gaps of these glasses can miss those of real films by about 2 eV either way. Silica's is 9.9 eV against a measured 8.9 (Afanas'ev and Stesmans, 2000), and MgO's barriers on GaN are 2.3 eV for holes and 0.1 for electrons, against a measured 1.2 and 2.8 (Supardan and colleagues, 2019)."], "quench_ps": 13.8, "partly_crystallised": false, "strongest_bragg_peak_of_the_cations": 0.217, "barriers_ev": {"electrons": 3.28, "holes": 0.531}, "r2scan_gap_at_one_k_point_ev": 0.055, "largest_force_left_ev_angstrom": 0.141, "structure_from_learned_potential": {"lattice_angstrom": [[9.567, 5.524, 0.0], [-9.567, 5.524, 0.0], [0.0, 0.0, 50.814]], "sites_fractional": [["Ga", 0.0, 0.5006, 0.5493], ["Ga", 0.164, 0.8279, 0.5512], ["Ga", 0.9965, 0.9999, 0.5523], ["Ga", 0.1599, 0.3299, 0.5508], ["Ga", 0.3285, 0.6663, 0.5521], ["Ga", 0.3332, 0.1661, 0.545], ["Ga", 0.5027, 0.5008, 0.5526], ["Ga", 0.6659, 0.8346, 0.551], ["Ga", 0.507, 0.0011, 0.5514], ["Ga", 0.6694, 0.3353, 0.5504], ["Ga", 0.8314, 0.6645, 0.5518], ["Ga", 0.8332, 0.1664, 0.5516], ["N", 0.1669, 0.6668, 0.5376], ["N", 0.3346, 0.9979, 0.5411], ["N", 0.1653, 0.1644, 0.5391], ["N", 0.3326, 0.4982, 0.5418], ["N", 0.4959, 0.8297, 0.5393], ["N", 0.4997, 0.3338, 0.5391], ["N", 0.6657, 0.6675, 0.5396], ["N", 0.833, 0.9995, 0.5386], ["N", 0.6687, 0.1697, 0.5388], ["N", 0.834, 0.5017, 0.5383], ["N", 0.999, 0.8341, 0.5409], ["N", 0.9964, 0.3325, 0.5383], ["Ga", 0.167, 0.6664, 0.5], ["Ga", 0.3337, 0.9978, 0.5004], ["Ga", 0.1646, 0.1661, 0.5], ["Ga", 0.3336, 0.5003, 0.5015], ["Ga", 0.4994, 0.8323, 0.5008], ["Ga", 0.5018, 0.3353, 0.4999], ["Ga", 0.6669, 0.6673, 0.5009], ["Ga", 0.8332, 1.0, 0.5006], ["Ga", 0.6678, 0.1674, 0.5005], ["Ga", 0.8339, 0.5007, 0.5002], ["Ga", 0.9993, 0.8333, 0.5013], ["Ga", 0.9986, 0.3328, 0.5002], ["N", 0.0, 0.5, 0.4885], ["N", 0.1667, 0.8333, 0.4885], ["N", 0.0, 0.0, 0.4885], ["N", 0.1667, 0.3333, 0.4885], ["N", 0.3333, 0.6667, 0.4885], ["N", 0.3333, 0.1667, 0.4885], ["N", 0.5, 0.5, 0.4885], ["N", 0.6667, 0.8333, 0.4885], ["N", 0.5, 0.0, 0.4885], ["N", 0.6667, 0.3333, 0.4885], ["N", 0.8333, 0.6667, 0.4885], ["N", 0.8333, 0.1667, 0.4885], ["Ga", 0.0, 0.5, 0.4499], ["Ga", 0.1667, 0.8333, 0.4499], ["Ga", 0.0, 0.0, 0.4499], ["Ga", 0.1667, 0.3333, 0.4499], ["Ga", 0.3333, 0.6667, 0.4499], ["Ga", 0.3333, 0.1667, 0.4499], ["Ga", 0.5, 0.5, 0.4499], ["Ga", 0.6667, 0.8333, 0.4499], ["Ga", 0.5, 0.0, 0.4499], ["Ga", 0.6667, 0.3333, 0.4499], ["Ga", 0.8333, 0.6667, 0.4499], ["Ga", 0.8333, 0.1667, 0.4499], ["N", 0.1667, 0.6667, 0.4373], ["N", 0.3333, 1.0, 0.4373], ["N", 0.1667, 0.1667, 0.4373], ["N", 0.3333, 0.5, 0.4373], ["N", 0.5, 0.8333, 0.4373], ["N", 0.5, 0.3333, 0.4373], ["N", 0.6667, 0.6667, 0.4373], ["N", 0.8333, 1.0, 0.4373], ["N", 0.6667, 0.1667, 0.4373], ["N", 0.8333, 0.5, 0.4373], ["N", 0.0, 0.8333, 0.4373], ["N", 1.0, 0.3333, 0.4373], ["Ga", 0.1667, 0.6667, 0.3988], ["Ga", 0.3333, 1.0, 0.3988], ["Ga", 0.1667, 0.1667, 0.3988], ["Ga", 0.3333, 0.5, 0.3988], ["Ga", 0.5, 0.8333, 0.3988], ["Ga", 0.5, 0.3333, 0.3988], ["Ga", 0.6667, 0.6667, 0.3988], ["Ga", 0.8333, 1.0, 0.3988], ["Ga", 0.6667, 0.1667, 0.3988], ["Ga", 0.8333, 0.5, 0.3988], ["Ga", 0.0, 0.8333, 0.3988], ["Ga", 1.0, 0.3333, 0.3988], ["N", 0.0, 0.5, 0.3862], ["N", 0.1667, 0.8333, 0.3862], ["N", 0.0, 0.0, 0.3862], ["N", 0.1667, 0.3333, 0.3862], ["N", 0.3333, 0.6667, 0.3862], ["N", 0.3333, 0.1667, 0.3862], ["N", 0.5, 0.5, 0.3862], ["N", 0.6667, 0.8333, 0.3862], ["N", 0.5, 0.0, 0.3862], ["N", 0.6667, 0.3333, 0.3862], ["N", 0.8333, 0.6667, 0.3862], ["N", 0.8333, 0.1667, 0.3862], ["Ga", 0.0, 0.5, 0.3477], ["Ga", 0.1667, 0.8333, 0.3477], ["Ga", 0.0, 0.0, 0.3477], ["Ga", 0.1667, 0.3333, 0.3477], ["Ga", 0.3333, 0.6667, 0.3477], ["Ga", 0.3333, 0.1667, 0.3477], ["Ga", 0.5, 0.5, 0.3477], ["Ga", 0.6667, 0.8333, 0.3477], ["Ga", 0.5, 0.0, 0.3477], ["Ga", 0.6667, 0.3333, 0.3477], ["Ga", 0.8333, 0.6667, 0.3477], ["Ga", 0.8333, 0.1667, 0.3477], ["N", 0.1667, 0.6667, 0.3351], ["N", 0.3333, 1.0, 0.3351], ["N", 0.1667, 0.1667, 0.3351], ["N", 0.3333, 0.5, 0.3351], ["N", 0.5, 0.8333, 0.3351], ["N", 0.5, 0.3333, 0.3351], ["N", 0.6667, 0.6667, 0.3351], ["N", 0.8333, 1.0, 0.3351], ["N", 0.6667, 0.1667, 0.3351], ["N", 0.8333, 0.5, 0.3351], ["N", 0.0, 0.8333, 0.3351], ["N", 1.0, 0.3333, 0.3351], ["H", 0.3333, 1.0, 0.315], ["H", 0.1667, 0.1667, 0.315], ["H", 0.3333, 0.5, 0.315], ["H", 0.5, 0.8333, 0.315], ["H", 0.6667, 0.6667, 0.315], ["H", 0.6667, 0.1667, 0.315], ["H", 0.8333, 0.5, 0.315], ["H", 0.0, 0.8333, 0.315], ["H", 1.0, 0.3333, 0.315], ["Ga", 0.0044, 0.5036, 0.0008], ["Ga", 0.1719, 0.8323, 0.9962], ["Ga", 0.9878, 0.9884, 0.9969], ["Ga", 0.1707, 0.3307, 0.0005], ["Ga", 0.3581, 0.6726, 0.9979], ["Ga", 0.3311, 0.168, 0.0008], ["Ga", 0.5053, 0.5232, 0.9947], ["Ga", 0.6476, 0.8184, 0.0016], ["Ga", 0.4948, 0.9979, 0.9993], ["Ga", 0.6698, 0.3402, 0.0019], ["Ga", 0.839, 0.6639, 0.9981], ["Ga", 0.8301, 0.1623, 0.0066], ["N", 0.178, 0.6664, 0.0103], ["N", 0.3328, 0.0031, 0.0119], ["N", 0.1575, 0.1585, 0.0116], ["N", 0.3311, 0.4947, 0.0125], ["N", 0.498, 0.8439, 0.0153], ["N", 0.4999, 0.3392, 0.0108], ["N", 0.6778, 0.6657, 0.0133], ["N", 0.8241, 0.992, 0.0123], ["N", 0.6637, 0.1665, 0.0117], ["N", 0.8392, 0.5003, 0.0141], ["N", 0.0052, 0.8315, 0.0109], ["N", 0.0012, 0.3308, 0.0111], ["Ga", 0.1703, 0.6685, 0.0497], ["Ga", 0.3326, 0.9996, 0.0505], ["Ga", 0.1649, 0.1648, 0.0506], ["Ga", 0.3348, 0.5005, 0.0505], ["Ga", 0.4993, 0.8343, 0.0522], ["Ga", 0.4994, 0.3356, 0.05], ["Ga", 0.6678, 0.6647, 0.0508], ["Ga", 0.8324, 0.9963, 0.0514], ["Ga", 0.6636, 0.1658, 0.0516], ["Ga", 0.8343, 0.5015, 0.0516], ["Ga", 0.0008, 0.8323, 0.0496], ["Ga", 0.0023, 0.3353, 0.0516], ["N", 0.0, 0.5, 0.0637], ["N", 0.1667, 0.8333, 0.0637], ["N", 0.0, 0.0, 0.0637], ["N", 0.1667, 0.3333, 0.0637], ["N", 0.3333, 0.6667, 0.0637], ["N", 0.3333, 0.1667, 0.0637], ["N", 0.5, 0.5, 0.0637], ["N", 0.6667, 0.8333, 0.0637], ["N", 0.5, 0.0, 0.0637], ["N", 0.6667, 0.3333, 0.0637], ["N", 0.8333, 0.6667, 0.0637], ["N", 0.8333, 0.1667, 0.0637], ["Ga", 0.0, 0.5, 0.1022], ["Ga", 0.1667, 0.8333, 0.1022], ["Ga", 0.0, 0.0, 0.1022], ["Ga", 0.1667, 0.3333, 0.1022], ["Ga", 0.3333, 0.6667, 0.1022], ["Ga", 0.3333, 0.1667, 0.1022], ["Ga", 0.5, 0.5, 0.1022], ["Ga", 0.6667, 0.8333, 0.1022], ["Ga", 0.5, 0.0, 0.1022], ["Ga", 0.6667, 0.3333, 0.1022], ["Ga", 0.8333, 0.6667, 0.1022], ["Ga", 0.8333, 0.1667, 0.1022], ["N", 0.1667, 0.6667, 0.1148], ["N", 0.3333, 1.0, 0.1148], ["N", 0.1667, 0.1667, 0.1148], ["N", 0.3333, 0.5, 0.1148], ["N", 0.5, 0.8333, 0.1148], ["N", 0.5, 0.3333, 0.1148], ["N", 0.6667, 0.6667, 0.1148], ["N", 0.8333, 1.0, 0.1148], ["N", 0.6667, 0.1667, 0.1148], ["N", 0.8333, 0.5, 0.1148], ["N", 0.0, 0.8333, 0.1148], ["N", 1.0, 0.3333, 0.1148], ["Ga", 0.1667, 0.6667, 0.1533], ["Ga", 0.3333, 1.0, 0.1533], ["Ga", 0.1667, 0.1667, 0.1533], ["Ga", 0.3333, 0.5, 0.1533], ["Ga", 0.5, 0.8333, 0.1533], ["Ga", 0.5, 0.3333, 0.1533], ["Ga", 0.6667, 0.6667, 0.1533], ["Ga", 0.8333, 1.0, 0.1533], ["Ga", 0.6667, 0.1667, 0.1533], ["Ga", 0.8333, 0.5, 0.1533], ["Ga", 0.0, 0.8333, 0.1533], ["Ga", 1.0, 0.3333, 0.1533], ["N", 0.0, 0.5, 0.1659], ["N", 0.1667, 0.8333, 0.1659], ["N", 0.0, 0.0, 0.1659], ["N", 0.1667, 0.3333, 0.1659], ["N", 0.3333, 0.6667, 0.1659], ["N", 0.3333, 0.1667, 0.1659], ["N", 0.5, 0.5, 0.1659], ["N", 0.6667, 0.8333, 0.1659], ["N", 0.5, 0.0, 0.1659], ["N", 0.6667, 0.3333, 0.1659], ["N", 0.8333, 0.6667, 0.1659], ["N", 0.8333, 0.1667, 0.1659], ["Ga", 0.0, 0.5, 0.2044], ["Ga", 0.1667, 0.8333, 0.2044], ["Ga", 0.0, 0.0, 0.2044], ["Ga", 0.1667, 0.3333, 0.2044], ["Ga", 0.3333, 0.6667, 0.2044], ["Ga", 0.3333, 0.1667, 0.2044], ["Ga", 0.5, 0.5, 0.2044], ["Ga", 0.6667, 0.8333, 0.2044], ["Ga", 0.5, 0.0, 0.2044], ["Ga", 0.6667, 0.3333, 0.2044], ["Ga", 0.8333, 0.6667, 0.2044], ["Ga", 0.8333, 0.1667, 0.2044], ["N", 0.1667, 0.6667, 0.217], ["N", 0.3333, 1.0, 0.217], ["N", 0.1667, 0.1667, 0.217], ["N", 0.3333, 0.5, 0.217], ["N", 0.5, 0.8333, 0.217], ["N", 0.5, 0.3333, 0.217], ["N", 0.6667, 0.6667, 0.217], ["N", 0.8333, 1.0, 0.217], ["N", 0.6667, 0.1667, 0.217], ["N", 0.8333, 0.5, 0.217], ["N", 0.0, 0.8333, 0.217], ["N", 1.0, 0.3333, 0.217], ["H", 0.3333, 1.0, 0.2371], ["H", 0.1667, 0.1667, 0.2371], ["H", 0.3333, 0.5, 0.2371], ["H", 0.5, 0.8333, 0.2371], ["H", 0.6667, 0.6667, 0.2371], ["H", 0.6667, 0.1667, 0.2371], ["H", 0.8333, 0.5, 0.2371], ["H", 0.0, 0.8333, 0.2371], ["H", 1.0, 0.3333, 0.2371], ["O", 0.0753, 0.5019, 0.7405], ["O", 0.7164, 0.4936, 0.8301], ["O", 0.8012, 0.8386, 0.7445], ["O", 0.3468, 0.7529, 0.9339], ["O", 0.6438, 0.373, 0.7846], ["P", 0.675, 0.4959, 0.5991], ["O", 0.1295, 0.2193, 0.6764], ["O", 0.926, 0.8187, 0.6859], ["N", 0.9105, 0.4038, 0.6875], ["O", 0.4712, 0.4066, 0.8115], ["O", 0.6804, 0.4844, 0.6282], ["O", 0.0999, 0.2828, 0.5849], ["P", 0.7708, 0.2739, 0.6942], ["Ba", 0.6751, 0.151, 0.7739], ["O", 0.8146, 0.031, 0.8569], ["Ba", 0.0878, 0.442, 0.9232], ["Ba", 0.0309, 0.0615, 0.724], ["O", 0.3943, 0.7836, 0.6735], ["O", 0.5514, 0.6719, 0.8514], ["O", 0.2945, 0.9398, 0.6583], ["P", 0.3191, 0.0053, 0.7298], ["N", 0.1999, 0.8435, 0.9599], ["O", 0.7995, 0.8296, 0.6458], ["Ba", 0.1971, 0.4942, 0.69], ["O", 0.8002, 0.8489, 0.7952], ["P", 0.2015, 0.5252, 0.8617], ["P", 0.811, 0.8448, 0.6755], ["O", 0.2854, 0.5468, 0.8876], ["O", 0.6567, 0.9839, 0.6286], ["Ba", 0.4988, 0.6767, 0.6343], ["O", 0.6625, 0.2135, 0.6721], ["O", 0.333, 0.1553, 0.8525], ["N", 0.8279, 0.6254, 0.9611], ["O", 0.4825, 0.0324, 0.8536], ["O", 0.5418, 0.4989, 0.5887], ["Ba", 0.812, 0.2787, 0.8561], ["O", 0.5536, 0.2338, 0.8249], ["O", 0.6403, 0.9022, 0.7677], ["O", 0.1911, 0.3564, 0.7347], ["N", 0.2333, 0.4078, 0.6398], ["O", 0.2899, 0.6651, 0.5887], ["P", 0.3387, 0.8777, 0.945], ["Ba", 0.9458, 0.6445, 0.7199], ["Ba", 0.426, 0.2224, 0.6708], ["O", 0.15, 0.7885, 0.5873], ["O", 0.424, 0.0211, 0.7504], ["Ba", 0.4556, 0.4043, 0.7542], ["O", 0.2051, 0.3385, 0.9618], ["O", 0.7208, 0.1902, 0.7193], ["O", 0.4701, 0.4878, 0.6717], ["N", 0.0005, 0.1829, 0.6305], ["O", 0.3078, 0.291, 0.9208], ["O", 0.9289, 0.1823, 0.8956], ["Ba", 0.8647, 0.3567, 0.6339], ["O", 0.7111, 0.3502, 0.9658], ["P", 0.1498, 0.6546, 0.5986], ["P", 0.8364, 0.492, 0.9533], ["P", 0.6747, 0.9965, 0.5998], ["O", 0.928, 0.2526, 0.8112], ["P", 0.8477, 0.0277, 0.8869], ["O", 0.1647, 0.9028, 0.7338], ["O", 0.9968, 0.0244, 0.5893], ["O", 0.9723, 0.4905, 0.964], ["O", 0.2618, 0.6621, 0.8465], ["O", 0.6587, 0.8578, 0.5873], ["O", 0.2232, 0.418, 0.845], ["O", 0.4716, 0.4346, 0.9572], ["O", 0.3555, 0.9702, 0.9197], ["P", 0.9861, 0.154, 0.6], ["Ba", 0.7888, 0.7687, 0.8416], ["O", 0.2208, 0.1582, 0.6364], ["P", 0.1527, 0.243, 0.6465], ["Ba", 0.098, 0.1505, 0.8454], ["P", 0.2967, 0.8421, 0.6792], ["O", 0.6569, 0.7217, 0.6857], ["O", 0.5684, 0.2688, 0.8745], ["Ba", 0.109, 0.9755, 0.9298], ["O", 0.093, 0.1686, 0.7952], ["N", 0.5144, 0.6921, 0.9752], ["Ba", 0.0566, 0.8719, 0.6351], ["O", 0.3114, 0.1785, 0.9628], ["O", 0.8287, 0.4557, 0.924], ["P", 0.7137, 0.8116, 0.77], ["O", 0.1258, 0.6463, 0.6275], ["O", 0.0482, 0.4663, 0.8693], ["N", 0.8308, 0.1325, 0.5895], ["O", 0.7125, 0.9384, 0.9023], ["P", 0.5529, 0.5649, 0.6964], ["O", 0.5628, 0.0222, 0.5861], ["O", 0.9427, 0.9599, 0.8874], ["P", 0.0925, 0.3852, 0.7513], ["Ba", 0.4508, 0.8273, 0.8843], ["P", 0.0228, 0.2526, 0.7897], ["Ba", 0.4136, 0.6268, 0.8104], ["P", 0.6005, 0.3904, 0.8124], ["O", 0.6747, 0.3657, 0.5863], ["Ba", 0.4491, 0.4433, 0.8728], ["O", 0.8179, 0.9731, 0.6877], ["O", 0.025, 0.5218, 0.5855], ["O", 0.4609, 0.5878, 0.7157], ["P", 0.3245, 0.316, 0.9506], ["O", 0.4796, 0.9828, 0.9616], ["O", 0.9366, 0.9613, 0.9625], ["Ba", 0.5474, 0.2201, 0.9281], ["O", 0.3379, 0.1465, 0.7202], ["O", 0.3712, 0.9448, 0.7046], ["N", 0.955, 0.2363, 0.7601], ["O", 0.1535, 0.4163, 0.7819], ["Ba", 0.5873, 0.8885, 0.7166], ["O", 0.1525, 0.7246, 0.6868], ["O", 0.8048, 0.6311, 0.5879], ["Ba", 0.707, 0.7652, 0.9409], ["O", 0.633, 0.4999, 0.7083], ["O", 0.5935, 0.6566, 0.771], ["P", 0.4744, 0.164, 0.8532]]}, "structure_after_r2scan": {"lattice_angstrom": [[9.567, 5.524, 0.0], [-9.567, 5.524, 0.0], [0.0, 0.0, 50.814]], "sites_fractional": [["Ga", 0.0001, 0.502, 0.5506], ["Ga", 0.1644, 0.8308, 0.5514], ["Ga", 0.9964, 0.0, 0.5522], ["Ga", 0.1584, 0.328, 0.5524], ["Ga", 0.3285, 0.6679, 0.5525], ["Ga", 0.3329, 0.1679, 0.5506], ["Ga", 0.5008, 0.5, 0.5531], ["Ga", 0.6651, 0.8345, 0.5515], ["Ga", 0.5052, 0.0014, 0.5518], ["Ga", 0.6672, 0.3353, 0.5513], ["Ga", 0.8295, 0.6637, 0.5528], ["Ga", 0.832, 0.1657, 0.5529], ["N", 0.1661, 0.6673, 0.5379], ["N", 0.3346, 0.9993, 0.5408], ["N", 0.165, 0.1651, 0.5394], ["N", 0.3303, 0.4981, 0.5421], ["N", 0.4957, 0.8305, 0.5393], ["N", 0.499, 0.3342, 0.5391], ["N", 0.665, 0.6677, 0.5398], ["N", 0.832, 0.9998, 0.5388], ["N", 0.6688, 0.1704, 0.5393], ["N", 0.8338, 0.5016, 0.539], ["N", 0.9969, 0.8328, 0.5408], ["N", 0.9958, 0.3331, 0.5392], ["Ga", 0.1669, 0.6666, 0.5003], ["Ga", 0.3339, 0.9996, 0.5011], ["Ga", 0.166, 0.1664, 0.5008], ["Ga", 0.333, 0.4999, 0.502], ["Ga", 0.4993, 0.8326, 0.501], ["Ga", 0.5003, 0.3339, 0.5007], ["Ga", 0.6667, 0.6671, 0.5013], ["Ga", 0.8332, 0.0002, 0.5009], ["Ga", 0.6679, 0.1676, 0.501], ["Ga", 0.8337, 0.5005, 0.5008], ["Ga", 0.9989, 0.8331, 0.5015], ["Ga", 0.9987, 0.3329, 0.501], ["N", 0.0, 0.5, 0.4885], ["N", 0.1667, 0.8333, 0.4885], ["N", 0.0, 0.0, 0.4885], ["N", 0.1667, 0.3333, 0.4885], ["N", 0.3333, 0.6667, 0.4885], ["N", 0.3333, 0.1667, 0.4885], ["N", 0.5, 0.5, 0.4885], ["N", 0.6667, 0.8333, 0.4885], ["N", 0.5, 0.0, 0.4885], ["N", 0.6667, 0.3333, 0.4885], ["N", 0.8333, 0.6667, 0.4885], ["N", 0.8333, 0.1667, 0.4885], ["Ga", 0.0, 0.5, 0.4499], ["Ga", 0.1667, 0.8333, 0.4499], ["Ga", 0.0, 0.0, 0.4499], ["Ga", 0.1667, 0.3333, 0.4499], ["Ga", 0.3333, 0.6667, 0.4499], ["Ga", 0.3333, 0.1667, 0.4499], ["Ga", 0.5, 0.5, 0.4499], ["Ga", 0.6667, 0.8333, 0.4499], ["Ga", 0.5, 0.0, 0.4499], ["Ga", 0.6667, 0.3333, 0.4499], ["Ga", 0.8333, 0.6667, 0.4499], ["Ga", 0.8333, 0.1667, 0.4499], ["N", 0.1667, 0.6667, 0.4373], ["N", 0.3333, 1.0, 0.4373], ["N", 0.1667, 0.1667, 0.4373], ["N", 0.3333, 0.5, 0.4373], ["N", 0.5, 0.8333, 0.4373], ["N", 0.5, 0.3333, 0.4373], ["N", 0.6667, 0.6667, 0.4373], ["N", 0.8333, 1.0, 0.4373], ["N", 0.6667, 0.1667, 0.4373], ["N", 0.8333, 0.5, 0.4373], ["N", 0.0, 0.8333, 0.4373], ["N", 1.0, 0.3333, 0.4373], ["Ga", 0.1667, 0.6667, 0.3988], ["Ga", 0.3333, 1.0, 0.3988], ["Ga", 0.1667, 0.1667, 0.3988], ["Ga", 0.3333, 0.5, 0.3988], ["Ga", 0.5, 0.8333, 0.3988], ["Ga", 0.5, 0.3333, 0.3988], ["Ga", 0.6667, 0.6667, 0.3988], ["Ga", 0.8333, 1.0, 0.3988], ["Ga", 0.6667, 0.1667, 0.3988], ["Ga", 0.8333, 0.5, 0.3988], ["Ga", 0.0, 0.8333, 0.3988], ["Ga", 1.0, 0.3333, 0.3988], ["N", 0.0, 0.5, 0.3862], ["N", 0.1667, 0.8333, 0.3862], ["N", 0.0, 0.0, 0.3862], ["N", 0.1667, 0.3333, 0.3862], ["N", 0.3333, 0.6667, 0.3862], ["N", 0.3333, 0.1667, 0.3862], ["N", 0.5, 0.5, 0.3862], ["N", 0.6667, 0.8333, 0.3862], ["N", 0.5, 0.0, 0.3862], ["N", 0.6667, 0.3333, 0.3862], ["N", 0.8333, 0.6667, 0.3862], ["N", 0.8333, 0.1667, 0.3862], ["Ga", 0.0, 0.5, 0.3477], ["Ga", 0.1667, 0.8333, 0.3477], ["Ga", 0.0, 0.0, 0.3477], ["Ga", 0.1667, 0.3333, 0.3477], ["Ga", 0.3333, 0.6667, 0.3477], ["Ga", 0.3333, 0.1667, 0.3477], ["Ga", 0.5, 0.5, 0.3477], ["Ga", 0.6667, 0.8333, 0.3477], ["Ga", 0.5, 0.0, 0.3477], ["Ga", 0.6667, 0.3333, 0.3477], ["Ga", 0.8333, 0.6667, 0.3477], ["Ga", 0.8333, 0.1667, 0.3477], ["N", 0.1667, 0.6667, 0.3351], ["N", 0.3333, 1.0, 0.3351], ["N", 0.1667, 0.1667, 0.3351], ["N", 0.3333, 0.5, 0.3351], ["N", 0.5, 0.8333, 0.3351], ["N", 0.5, 0.3333, 0.3351], ["N", 0.6667, 0.6667, 0.3351], ["N", 0.8333, 1.0, 0.3351], ["N", 0.6667, 0.1667, 0.3351], ["N", 0.8333, 0.5, 0.3351], ["N", 0.0, 0.8333, 0.3351], ["N", 1.0, 0.3333, 0.3351], ["H", 0.3333, 1.0, 0.315], ["H", 0.1667, 0.1667, 0.315], ["H", 0.3333, 0.5, 0.315], ["H", 0.5, 0.8333, 0.315], ["H", 0.6667, 0.6667, 0.315], ["H", 0.6667, 0.1667, 0.315], ["H", 0.8333, 0.5, 0.315], ["H", 0.0, 0.8333, 0.315], ["H", 1.0, 0.3333, 0.315], ["Ga", 0.0039, 0.5044, 0.0008], ["Ga", 0.1702, 0.8337, 0.9968], ["Ga", 0.9892, 0.989, 0.9971], ["Ga", 0.1711, 0.3311, 0.0009], ["Ga", 0.359, 0.6735, 0.9976], ["Ga", 0.3314, 0.1684, 0.0012], ["Ga", 0.5061, 0.5248, 0.9949], ["Ga", 0.6493, 0.8204, 0.0015], ["Ga", 0.4932, 0.9985, 0.9998], ["Ga", 0.6694, 0.3404, 0.0021], ["Ga", 0.8378, 0.6636, 0.9982], ["Ga", 0.83, 0.1631, 0.0064], ["N", 0.1778, 0.6672, 0.0103], ["N", 0.3324, 0.0039, 0.0126], ["N", 0.158, 0.1591, 0.012], ["N", 0.332, 0.4959, 0.0127], ["N", 0.4984, 0.8445, 0.0154], ["N", 0.5002, 0.3398, 0.0112], ["N", 0.6777, 0.6666, 0.0135], ["N", 0.8249, 0.9933, 0.0123], ["N", 0.6635, 0.1667, 0.0121], ["N", 0.839, 0.5006, 0.0143], ["N", 0.0036, 0.8312, 0.0114], ["N", 0.0013, 0.3317, 0.0112], ["Ga", 0.1705, 0.6686, 0.0495], ["Ga", 0.3325, 0.9997, 0.0507], ["Ga", 0.1649, 0.1647, 0.0506], ["Ga", 0.335, 0.5008, 0.0506], ["Ga", 0.4991, 0.8343, 0.0521], ["Ga", 0.4995, 0.3357, 0.0499], ["Ga", 0.6678, 0.6648, 0.0509], ["Ga", 0.8323, 0.9964, 0.0513], ["Ga", 0.6635, 0.1658, 0.0515], ["Ga", 0.8342, 0.5016, 0.0516], ["Ga", 0.0004, 0.8322, 0.0497], ["Ga", 0.0023, 0.3354, 0.0514], ["N", 0.0, 0.5, 0.0637], ["N", 0.1667, 0.8333, 0.0637], ["N", 0.0, 0.0, 0.0637], ["N", 0.1667, 0.3333, 0.0637], ["N", 0.3333, 0.6667, 0.0637], ["N", 0.3333, 0.1667, 0.0637], ["N", 0.5, 0.5, 0.0637], ["N", 0.6667, 0.8333, 0.0637], ["N", 0.5, 0.0, 0.0637], ["N", 0.6667, 0.3333, 0.0637], ["N", 0.8333, 0.6667, 0.0637], ["N", 0.8333, 0.1667, 0.0637], ["Ga", 0.0, 0.5, 0.1022], ["Ga", 0.1667, 0.8333, 0.1022], ["Ga", 0.0, 0.0, 0.1022], ["Ga", 0.1667, 0.3333, 0.1022], ["Ga", 0.3333, 0.6667, 0.1022], ["Ga", 0.3333, 0.1667, 0.1022], ["Ga", 0.5, 0.5, 0.1022], ["Ga", 0.6667, 0.8333, 0.1022], ["Ga", 0.5, 0.0, 0.1022], ["Ga", 0.6667, 0.3333, 0.1022], ["Ga", 0.8333, 0.6667, 0.1022], ["Ga", 0.8333, 0.1667, 0.1022], ["N", 0.1667, 0.6667, 0.1148], ["N", 0.3333, 1.0, 0.1148], ["N", 0.1667, 0.1667, 0.1148], ["N", 0.3333, 0.5, 0.1148], ["N", 0.5, 0.8333, 0.1148], ["N", 0.5, 0.3333, 0.1148], ["N", 0.6667, 0.6667, 0.1148], ["N", 0.8333, 1.0, 0.1148], ["N", 0.6667, 0.1667, 0.1148], ["N", 0.8333, 0.5, 0.1148], ["N", 0.0, 0.8333, 0.1148], ["N", 1.0, 0.3333, 0.1148], ["Ga", 0.1667, 0.6667, 0.1533], ["Ga", 0.3333, 1.0, 0.1533], ["Ga", 0.1667, 0.1667, 0.1533], ["Ga", 0.3333, 0.5, 0.1533], ["Ga", 0.5, 0.8333, 0.1533], ["Ga", 0.5, 0.3333, 0.1533], ["Ga", 0.6667, 0.6667, 0.1533], ["Ga", 0.8333, 1.0, 0.1533], ["Ga", 0.6667, 0.1667, 0.1533], ["Ga", 0.8333, 0.5, 0.1533], ["Ga", 0.0, 0.8333, 0.1533], ["Ga", 1.0, 0.3333, 0.1533], ["N", 0.0, 0.5, 0.1659], ["N", 0.1667, 0.8333, 0.1659], ["N", 0.0, 0.0, 0.1659], ["N", 0.1667, 0.3333, 0.1659], ["N", 0.3333, 0.6667, 0.1659], ["N", 0.3333, 0.1667, 0.1659], ["N", 0.5, 0.5, 0.1659], ["N", 0.6667, 0.8333, 0.1659], ["N", 0.5, 0.0, 0.1659], ["N", 0.6667, 0.3333, 0.1659], ["N", 0.8333, 0.6667, 0.1659], ["N", 0.8333, 0.1667, 0.1659], ["Ga", 0.0, 0.5, 0.2044], ["Ga", 0.1667, 0.8333, 0.2044], ["Ga", 0.0, 0.0, 0.2044], ["Ga", 0.1667, 0.3333, 0.2044], ["Ga", 0.3333, 0.6667, 0.2044], ["Ga", 0.3333, 0.1667, 0.2044], ["Ga", 0.5, 0.5, 0.2044], ["Ga", 0.6667, 0.8333, 0.2044], ["Ga", 0.5, 0.0, 0.2044], ["Ga", 0.6667, 0.3333, 0.2044], ["Ga", 0.8333, 0.6667, 0.2044], ["Ga", 0.8333, 0.1667, 0.2044], ["N", 0.1667, 0.6667, 0.217], ["N", 0.3333, 1.0, 0.217], ["N", 0.1667, 0.1667, 0.217], ["N", 0.3333, 0.5, 0.217], ["N", 0.5, 0.8333, 0.217], ["N", 0.5, 0.3333, 0.217], ["N", 0.6667, 0.6667, 0.217], ["N", 0.8333, 1.0, 0.217], ["N", 0.6667, 0.1667, 0.217], ["N", 0.8333, 0.5, 0.217], ["N", 0.0, 0.8333, 0.217], ["N", 1.0, 0.3333, 0.217], ["H", 0.3333, 1.0, 0.2371], ["H", 0.1667, 0.1667, 0.2371], ["H", 0.3333, 0.5, 0.2371], ["H", 0.5, 0.8333, 0.2371], ["H", 0.6667, 0.6667, 0.2371], ["H", 0.6667, 0.1667, 0.2371], ["H", 0.8333, 0.5, 0.2371], ["H", 0.0, 0.8333, 0.2371], ["H", 1.0, 0.3333, 0.2371], ["O", 0.0853, 0.5374, 0.7422], ["O", 0.6924, 0.4871, 0.8344], ["O", 0.7883, 0.876, 0.7484], ["O", 0.3396, 0.7512, 0.937], ["O", 0.6315, 0.38, 0.7878], ["P", 0.6681, 0.4946, 0.5998], ["O", 0.1378, 0.2274, 0.6761], ["O", 0.9428, 0.8571, 0.6864], ["N", 0.9212, 0.4097, 0.691], ["O", 0.4535, 0.409, 0.8144], ["O", 0.6661, 0.4839, 0.6288], ["O", 0.0937, 0.2793, 0.5863], ["P", 0.7749, 0.2831, 0.6946], ["Ba", 0.6645, 0.1644, 0.773], ["O", 0.8121, 0.0412, 0.8599], ["Ba", 0.075, 0.4236, 0.9236], ["Ba", 0.0321, 0.0862, 0.723], ["O", 0.401, 0.8059, 0.676], ["O", 0.539, 0.68, 0.8546], ["O", 0.3014, 0.9646, 0.661], ["P", 0.3137, 0.0276, 0.7301], ["N", 0.1953, 0.8529, 0.9609], ["O", 0.7802, 0.8164, 0.6487], ["Ba", 0.211, 0.516, 0.6908], ["O", 0.7934, 0.8861, 0.799], ["P", 0.185, 0.5193, 0.863], ["P", 0.8103, 0.8575, 0.6771], ["O", 0.2701, 0.5418, 0.8888], ["O", 0.6464, 0.9739, 0.6288], ["Ba", 0.4877, 0.6796, 0.634], ["O", 0.6753, 0.2314, 0.6714], ["O", 0.3124, 0.1511, 0.8555], ["N", 0.8207, 0.6219, 0.9617], ["O", 0.4569, 0.0234, 0.8544], ["O", 0.5362, 0.5009, 0.589], ["Ba", 0.7953, 0.2797, 0.8547], ["O", 0.53, 0.2305, 0.8266], ["O", 0.6051, 0.9013, 0.7728], ["O", 0.1907, 0.381, 0.7364], ["N", 0.1984, 0.4216, 0.6418], ["O", 0.2942, 0.6764, 0.5889], ["P", 0.3321, 0.8791, 0.946], ["Ba", 0.9536, 0.6638, 0.7192], ["Ba", 0.4446, 0.2539, 0.6692], ["O", 0.1532, 0.7997, 0.5875], ["O", 0.4138, 0.0539, 0.7525], ["Ba", 0.4512, 0.4158, 0.7558], ["O", 0.205, 0.3378, 0.9629], ["O", 0.7118, 0.1973, 0.7193], ["O", 0.4842, 0.5209, 0.6733], ["N", 0.996, 0.1583, 0.6315], ["O", 0.3082, 0.2928, 0.9218], ["O", 0.9486, 0.173, 0.8994], ["Ba", 0.9179, 0.3723, 0.6365], ["O", 0.7092, 0.3479, 0.9662], ["P", 0.1551, 0.6683, 0.599], ["P", 0.8326, 0.4907, 0.9535], ["P", 0.6691, 0.9931, 0.6002], ["O", 0.9205, 0.2614, 0.8115], ["P", 0.8403, 0.0265, 0.8895], ["O", 0.1594, 0.9247, 0.7347], ["O", 0.9939, 0.0189, 0.5889], ["O", 0.9694, 0.4914, 0.9644], ["O", 0.2404, 0.6582, 0.8486], ["O", 0.6535, 0.8544, 0.5875], ["O", 0.2106, 0.4166, 0.8459], ["O", 0.47, 0.4351, 0.9586], ["O", 0.3493, 0.9676, 0.9204], ["P", 0.9821, 0.1456, 0.601], ["Ba", 0.7745, 0.767, 0.8421], ["O", 0.2461, 0.2021, 0.635], ["P", 0.1551, 0.2621, 0.6462], ["Ba", 0.0793, 0.1473, 0.8416], ["P", 0.3019, 0.8629, 0.6809], ["O", 0.6819, 0.7364, 0.6944], ["O", 0.5508, 0.259, 0.876], ["Ba", 0.1088, 0.9837, 0.9281], ["O", 0.0867, 0.1876, 0.7926], ["N", 0.5168, 0.6931, 0.9757], ["Ba", 0.0676, 0.9125, 0.6371], ["O", 0.3112, 0.1791, 0.9635], ["O", 0.8251, 0.4537, 0.9243], ["P", 0.7022, 0.8346, 0.7742], ["O", 0.1377, 0.6653, 0.628], ["O", 0.0312, 0.4545, 0.871], ["N", 0.8268, 0.1273, 0.5905], ["O", 0.7034, 0.9625, 0.9054], ["P", 0.5596, 0.5797, 0.6992], ["O", 0.5591, 0.0211, 0.5865], ["O", 0.9016, 0.9257, 0.8904], ["P", 0.0919, 0.4133, 0.752], ["Ba", 0.4405, 0.8224, 0.8852], ["P", 0.0158, 0.2727, 0.7889], ["Ba", 0.4022, 0.6421, 0.8119], ["P", 0.5806, 0.3896, 0.8152], ["O", 0.6675, 0.3647, 0.587], ["Ba", 0.4339, 0.4402, 0.8727], ["O", 0.8091, 0.9858, 0.6873], ["O", 0.0294, 0.5326, 0.5868], ["O", 0.4656, 0.6002, 0.7185], ["P", 0.3245, 0.3162, 0.9513], ["O", 0.4741, 0.9853, 0.9626], ["O", 0.9382, 0.963, 0.9629], ["Ba", 0.5455, 0.216, 0.928], ["O", 0.3318, 0.1646, 0.7186], ["O", 0.3686, 0.9564, 0.7078], ["N", 0.9492, 0.2672, 0.7599], ["O", 0.1459, 0.4375, 0.7834], ["Ba", 0.5868, 0.8984, 0.7186], ["O", 0.1569, 0.743, 0.6875], ["O", 0.7996, 0.6293, 0.5887], ["Ba", 0.7095, 0.7728, 0.9396], ["O", 0.6224, 0.4963, 0.7109], ["O", 0.6021, 0.6735, 0.7764], ["P", 0.4525, 0.1568, 0.8547]]}, "definitions": "The barrier for holes is the channel's valence edge less the insulator's, and that for electrons is the insulator's conduction edge less the channel's. By our own rule, the glass's valence edge passes over one filled level for every 20 anions, which in oxides usually puts it 0.2 to 0.7 eV under the highest, and with nitrogen can put it further. Its conduction edge passes over up to as many empty levels that are spread over fewer than ten atoms.", "run_times": ["r²SCAN and HSE06 on the channel's crystal (4 atoms): 11 s on 16 vCPUs (Intel Xeon).", "melt, quench and vibrations of the glass with PET-MAD, 6 runs (101 atoms): 1,425 to 1,992 s each on 4 vCPUs (AMD EPYC).", "r²SCAN relaxation of the glass in the DFT code, 4 runs (101 atoms): 252 to 942 s each on 16 vCPUs (Intel Xeon).", "levels of the glass in the DFT code, once with HSE06 and twice with dielectric-dependent PBE0, 4 runs (101 atoms): 474 to 612 s each on 16 vCPUs (Intel Xeon).", "r²SCAN relaxation of the glass in the DFT code, with no result, 2 runs: 806 to 1,921 s each on 16 vCPUs (Intel Xeon).", "melt and quench of the insulator on the channel with PET-MAD, 10 runs (283 atoms): 551 to 1,664 s each on 16 vCPUs (AMD EPYC, Intel Xeon).", "r²SCAN relaxation of the stack in the DFT code, 10 runs (373 atoms): 725 to 2,086 s each on 16 vCPUs (Intel Xeon)."]}